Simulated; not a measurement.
{"formula": "Ti4Fe7Ge6", "space_group": "Im-3m", "property": "magnetic ground state among collinear orders", "method": {"name": "r²SCAN", "program": "dft", "known_error": "On metals of V to Ni other than oxides and halides in our tests, it told rightly whether a magnet has a net moment or is an antiferromagnet in 82 of 96, made strong magnets' net moments 14% too large on average, and gave moments to 13 of 22 that have no magnetic order. Its competing phases and elements may have used any of our builds. Put on one zero, their energies agreed within 0.13 meV per atom in nine of ten, but about one magnetic run in fifty ended in another state."}, "notes": ["The moments are spins alone, and a site's is that within a sphere whose radius is about 0.4 of its atom's shortest bond.", "A label such as Fe1 counts that element's sites, in the structure's order.", "Moments that are too large can reverse the polarisation's sign, as they do in iron.", "r²SCAN puts the magnetic metals Cr, Fe and Co too low in energy beside many of their compounds, so one that has been made can seem unstable, most of all where that element is among its competing phases.", "In our tests r²SCAN made most magnetic metals' net moments too large, a few by over half. A weak moment can be several times too large, and even a large one may not be real."], "caution": "Some of these results are doubtful; see the notes after them.", "values": {"magnetic_order": "ferrimagnetic", "kind_of_order_is_decided_in_this_method": false, "net_moment_μB_per_formula_unit": 6.99, "magnetisation_T": 0.35, "site_moments_μB": {"Ti": -0.1, "Fe1": -1.9, "Fe2": [2.52, 2.31, -2.0], "Ge": -0.02}, "spin_polarisation_at_fermi_level_percent": -3, "list_of_orders": [{"order": "spins opposed in none of the Fe2–Fe2 pairs at 2.75 Å, none at 3.89 Å and all of the Fe1–Fe2 pairs at 4.34 Å", "energy_meV_per_magnetic_atom": 0}, {"order": "the ground state's order (spins opposed in 1/3 of the Fe2–Fe2 pairs at 2.75 Å, 1/3 at 3.89 Å and 5/6 of the Fe1–Fe2 pairs at 4.34 Å)", "energy_meV_per_magnetic_atom": 9.4}, {"order": "spins opposed in 1/3 of the Fe2–Fe2 pairs at 2.75 Å, none at 3.89 Å and half of the Fe1–Fe2 pairs at 4.34 Å", "energy_meV_per_magnetic_atom": 21}, {"order": "spins opposed in all of the Fe2–Fe2 pairs at 2.75 Å, none at 3.89 Å and half of the Fe1–Fe2 pairs at 4.34 Å", "energy_meV_per_magnetic_atom": 99}]}, "structure": {"cell": {"a": 7.753}, "sites": [["Ti", "8c", 0.25, 0.25, 0.25], ["Fe", "2a", 0, 0, 0], ["Fe", "12d", 0.25, 0, 0.5], ["Ge", "12e", 0.3072, 0, 0]], "relaxed_in": "r²SCAN", "starting_structure": "a guess, made by putting other elements into another crystal's structure, and relaxing or resizing it with learned potentials"}, "ground_state": {"method": "r²SCAN", "program": "dft", "energy_above_hull_meV_per_atom": 103}, "notes_on_the_results": {"notes": ["By their coarse meshes of k-points, the list's energies can be several meV off.", "The polarisation is averaged over about 0.1 eV, and is negative since it favours the minority spin.", "The magnetic order is undecided, since the lowest states are too close to rank with confidence. One of them has a net moment of 11.8 μB per formula unit, and the values are for another. Spins are opposed in 1/3 of the Fe2–Fe2 pairs at 2.74 Å and in 1/3 at 3.88 Å.", "This is the lowest state found from 19 collinear starts. The list's distances and energies, per Fe, are from rougher runs with fewer k-points, on the structure relaxed from parallel spins. With the two compared states relaxed and with the full k-points, this state lies 2.0 meV per Fe below the state that parallel spins led to. The order that is lowest in the list ends 2.0 meV per Fe above this one. Some spins of a parallel start turned over by themselves, so there is no relaxed parallel state to compare with. The list leaves out further states, from +39 up.", "In its magnetic order, a distortion strains the crystal by up to 0.5% and shifts atoms by up to 0.07 Å, which is averaged out in the structure that is given."]}}